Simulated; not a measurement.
{"fragment": "Ir(EtCp)(cod)", "formula": "IrC15H21", "covered_by": "CO*, 9 in the cell, or 5.6 a nm²", "abbreviations": {"EtCp": "ethylcyclopentadienyl, C7H9", "cod": "1,5-cyclooctadiene, C8H12"}, "face": "Ir(111)", "about": "Part of a network of reactions for the thermal atomic layer deposition of Ir on itself. The slab was cut from the crystal at rev-vdW-DF2's lattice (a = 3.859 Å), and is 11.1 Å thick, with its lowest 67% of atoms held. In rev-vdW-DF2's tests of this slab with Cl, CO and an adatom, a finer k-mesh than the energies' moved an energy of adsorption by up to 0.02 eV (1.0%), a wider cell (where the site was the same) by 0.05 eV (2.3%), and more held layers by 0.06 eV (2.9%), where the percentages are of those energies' mean size.", "method": "Plane-wave PAW DFT in our DFT code. rev-vdW-DF2 made the structures and vibrations, from starts that learned potentials proposed, and r²SCAN+rVV10, optB88-vdW and RPBE are single points on those structures. optB88-vdW is close kin to rev-vdW-DF2, so their agreement shows little. RPBE has no dispersion, so it binds large fragments too weakly, to the slab and to each other. A star marks what is adsorbed. Energies are electronic, with no zero-point energy unless they say so. PET-MAD ran with D3 dispersion. The slab is Ir150, with its lowest 100 atoms held, in a cell of 1.61 nm² by 32.5 Å, with a dipole correction. Its k-mesh is 2×2 shifted for structures and 3×3 shifted for energies, which are extrapolated from a Gaussian smearing of 0.2 eV. Each energy had a search for lower electronic states. rev-vdW-DF2's also tested for a magnet, and the other methods have spin only where it found one. In a bond or a structure the slab's atoms are marked (s) and the layer's (l), and z is from the slab's highest atom under the layer alone. Atoms count as bonded within 1.22 times the sum of their covalent radii plus 0.1 Å, and hollows of different stacking aren't told apart. Wavenumbers are with the slab held still, so by the reduced mass the stretch of a bond to one of its atoms is too low, by up to about half where that atom is much the lighter. The layer is held still too, so the stretch of a heavy atom's bond to one of its light atoms can be several times too low. The layer's copies are spectators, and whatever the equation names is added to them. Every structure has that same count, which stay whole on the slab but are arranged anew, and its energy is taken against the layer alone, as its own search arranged it, which needn't be the lowest way. What is added can squeeze the spectators into the rest of a small cell, which can cost more than on a wide face at this coverage. Only a metal atom that is added, bare or in a complex, may bond to spectators, and not if one of its ligands is their like. Any other bond to one counts as another species, and so as another step. Whether such a layer would form, or last at a process's temperature, isn't tested here.", "the_layer_alone_in_rev-vdW-DF2": {"copies_by_their_bonds": {"C to 1 Ir": 9}}, "known_errors": ["Against 9 binding energies of H, O and small molecules on Ru, Rh and Ir, derived from measurements, the mean absolute error was 0.33 eV (29% of the mean size) in rev-vdW-DF2, 0.49 (43%) in r²SCAN+rVV10, 0.33 (29%) in optB88-vdW and 0.29 (25%) in RPBE. In rev-vdW-DF2, all of them were too strong. RPBE's error is mostly that of NH₃ and two alkanes, which it binds too weakly or not at all. In rev-vdW-DF2, 7 differences between them of over 0.2 eV (0.61 on average) were 25% off, and 100% had the right sign. So rev-vdW-DF2 missed our pass mark (0.2 eV and 25%, with differences under 50% off and 85% right in sign). Trends between faces are barely tested. No measured case had a halogen, a precursor or a large ligand, or was on Mo or a compound.", "In all 26 whole reactions that were checked against tabulated enthalpies (of metal halides, carbonyls and RuO₄), all four methods put the way from the gaseous precursor to the film too far uphill, by a mean 1.6 to 1.9 eV a molecule (47% to 57% of the mean size). Their spread doesn't show this error, and how it's shared among the steps is unknown.", "That check is of clean faces. Among spectators only two values were checked, water's binding among O on Ru and CO's barrier to burning among O on Rh (with 0.44 of a layer, against the measured 0.5), and the mean absolute error was 0.18 eV (20% of the mean size) in rev-vdW-DF2, 0.33 (37%) in r²SCAN+rVV10, 0.18 (21%) in optB88-vdW and 0.27 (30%) in RPBE. These are too few for a pass.", "A lower arrangement may exist. A fragment that is no step's reactant has seldom had such a start.", "Of 161 random states and tops on covered faces, a search twice as long from another seed found one lower by over 0.1 eV for 29 (18%), by 1.12 eV at most, and only a higher one for 25. It found one for 1 of the 2 that had none.", "In 14 random cases with no spin in the narrower cells, VASP's r²SCAN+rVV10 gave the saddles' heights over their two ends within 0.008 eV of this program's on average (1.0% of their mean size), and 0.04 eV at worst."], "search": "The learned potential PET-MAD relaxed 56 starts, and then 32 changes to the lowest. The starts brought the free molecule down onto the layer or into a hole in it, or took its poses from the clean face, so a lower form may lie behind a barrier. Another learned potential relaxed the lowest again. DFT relaxed 5 of the proposed structures.", "reaction": "Ir(EtCp)(cod)(g) → Ir(EtCp)(cod)*", "its_energy_eV": {"covered": {"rev-vdW-DF2": -1.42, "r²SCAN+rVV10": -1.77, "optB88-vdW": -1.66, "RPBE": 0.74, "range": "2.51 eV, 180% of their mean size (0.35 eV without RPBE)", "signs": "differ, but only by RPBE's"}, "clean": {"rev-vdW-DF2": -1.34, "r²SCAN+rVV10": -1.66, "optB88-vdW": -1.46, "RPBE": 0.24}}, "rise_from_the_clean_face_eV": {"rev-vdW-DF2": -0.08, "r²SCAN+rVV10": -0.11, "optB88-vdW": -0.2, "RPBE": 0.49, "range": "0.69 eV, 314% of their mean size (0.12 eV without RPBE)", "signs": "differ, but only by RPBE's"}, "in_rev-vdW-DF2": {"bonded": "C to 1 Ir", "bonded_on_the_clean_face": "C to 1 Ir", "bonds_to_the_slab_Å": {"C14–Ir(s)": [2.22]}, "own_bonds_Å": {"C2–C6": 1.52, "Ir1–C9": 2.33, "C6–C9": 1.49, "Ir1–C10": 2.28, "C9–C10": 1.44, "Ir1–C12": 2.2, "C10–C12": 1.42, "Ir1–C14": 2.37, "C12–C14": 1.48, "Ir1–C16": 2.23, "C9–C16": 1.42, "C14–C16": 1.48, "Ir1–C18": 2.14, "Ir1–C20": 2.15, "C18–C20": 1.43, "C20–C22": 1.51, "C22–C25": 1.54, "Ir1–C28": 2.15, "C25–C28": 1.52, "Ir1–C30": 2.13, "C28–C30": 1.43, "C30–C32": 1.52, "C18–C35": 1.52, "C32–C35": 1.54}, "bader_charge_e": 0.51, "bader_charges_e": {"Ir1": 0.53, "C2": 0.03, "C6": 0.07, "C9": -0.04, "C10": -0.08, "C12": -0.12, "C14": -0.14, "C16": -0.13, "C18": -0.09, "C20": -0.07, "C22": 0.06, "C25": 0.05, "C28": -0.08, "C30": -0.09, "C32": 0.05, "C35": 0.05}, "work_function_eV": {"the_layer_alone": 6.1, "with_it": 4.65}, "wavenumbers_cm-1": "23 31 44 52 59 69 76 84 97 146 158 167 177 237 250 256 260 305 315 335 374 389 397 431 476 483 511 557 568 592 611 680 689 748 757 774 797 814 823 826 838 853 861 883 887 892 903 957 961 968 972 989 990 994 996 1041 1048 1056 1060 1074 1144 1157 1167 1170 1195 1197 1214 1220 1237 1246 1282 1286 1307 1314 1317 1340 1345 1349 1361 1374 1401 1408 1423 1435 1439 1441 1442 1449 1465 1468 2876 2906 2906 2908 2929 2952 2955 2963 2964 2981 2991 2993 2999 3009 3016 3028 3030 3032 3108 3121 3138", "to_the_nearest_spectators_Å": ["H13–O(l) 2.57", "H11–O(l) 2.65", "H7–O(l) 2.69"], "structure_Å": "Ir1 0.00 0.00 4.46; C2 -1.58 3.78 3.77; H3 -2.23 4.59 4.12; H4 -0.69 3.73 4.42; H5 -1.23 4.04 2.76; C6 -2.34 2.46 3.75; H7 -3.20 2.54 3.06; H8 -2.78 2.23 4.73; C9 -1.54 1.29 3.28; C10 -1.97 -0.09 3.31; H11 -2.91 -0.43 3.74; C12 -0.98 -0.90 2.70; H13 -1.03 -1.98 2.58; C14 0.06 -0.02 2.09; H15 1.11 -0.37 2.16; C16 -0.26 1.31 2.67; H17 0.36 2.20 2.52; C18 0.91 -1.67 5.44; H19 1.04 -2.45 4.69; C20 -0.41 -1.50 5.94; H21 -1.18 -2.18 5.55; C22 -0.75 -0.88 7.27; H23 -1.83 -0.67 7.28; H24 -0.57 -1.60 8.09; C25 0.02 0.43 7.52; H26 -0.57 1.08 8.19; H27 0.97 0.23 8.05; C28 0.31 1.17 6.23; H29 -0.23 2.12 6.11; C30 1.53 1.04 5.50; H31 1.86 1.92 4.92; C32 2.66 0.11 5.90; H33 3.37 0.07 5.06; H34 3.23 0.54 6.75; C35 2.17 -1.31 6.23; H36 2.96 -2.03 5.97; H37 1.98 -1.43 7.30; Ir(s) -0.01 -0.02 -0.13; O(l) 0.12 -4.25 2.96; O(l) -3.95 -2.74 2.97; O(l) -4.97 4.57 2.96"}, "run_times": ["a search for a fragment's layers with the learned potential PET-MAD (212 atoms): 5,103 s on 16 vCPUs (AMD EPYC).", "anneals by molecular dynamics, and relaxations with a learned potential, and not DFT (168 atoms): 141 s on one shared H100.", "relaxations with a learned potential, and not DFT, 2 runs (168 to 205 atoms): 1 to 3 s each on one shared H100.", "rev-vdW-DF2 relaxation of a slab in our DFT code, 9 runs (168 to 205 atoms): 200 to 2,224 s each on 16 vCPUs (AMD EPYC, Intel Xeon).", "a run of our DFT code that needed more memory, 2 runs (168 atoms): 357 to 475 s each on 16 vCPUs (Intel Xeon).", "rev-vdW-DF2 single point on a slab in our DFT code, with a search for lower electronic states, 3 runs (168 to 205 atoms): 722 to 933 s each on 32 vCPUs (AMD EPYC, Intel Xeon).", "a search for a fragment's poses with the learned potential PET-MAD (187 atoms): 888 s on 16 vCPUs (AMD EPYC).", "a search for a fragment's poses among spectators with the learned potential PET-MAD (205 atoms): 1,012 s on 16 vCPUs (Intel Xeon).", "r²SCAN+rVV10 single point on a slab in our DFT code, with a search for lower electronic states (168 atoms): 895 s on 16 vCPUs (AMD EPYC).", "optB88-vdW single point on a slab in our DFT code, with a search for lower electronic states (168 atoms): 353 s on 16 vCPUs (Intel Xeon).", "RPBE single point on a slab in our DFT code, with a search for lower electronic states (168 atoms): 244 s on 16 vCPUs (AMD EPYC).", "rev-vdW-DF2 single point on a slab in our DFT code, with a search for lower electronic states (168 atoms): 229 s on 16 vCPUs (Intel Xeon).", "rev-vdW-DF2 force constants of an adsorbate by finite differences in our DFT code, 7 runs (205 atoms): 1,658 to 7,275 s each on 16 vCPUs (AMD EPYC, Intel Xeon).", "r²SCAN+rVV10 single point on a slab in our DFT code, with a search for lower electronic states (205 atoms): 606 s on 32 vCPUs (AMD EPYC).", "optB88-vdW single point on a slab in our DFT code, with a search for lower electronic states (205 atoms): 188 s on 32 vCPUs (AMD EPYC).", "RPBE single point on a slab in our DFT code, with a search for lower electronic states (205 atoms): 121 s on 32 vCPUs (AMD EPYC)."]}